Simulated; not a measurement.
{"molecule": "La(OMe)2", "what": "The cross section and rate for the ionisation of dimethoxolanthanum by electrons, with its polarisability, in the gas", "formula": "C2H6LaO2", "ligands": {"OMe": "methoxo"}, "about": "Each species is calculated as one molecule in vacuum, in its lowest form found. Molecules are chosen to fill series, and some have never been made.", "series": ["The ions of M(OMe)2, in the gas", "The ions of LaX2, in the gas", "The ions of La(OMe)ₙ, in the gas"], "method": {"structure": "The lowest form found of the neutral, a doublet, from starts that the learned potential OrbMol-v2 proposed. It was relaxed in ωB97X-D3(BJ), in PySCF.", "cross_section": "The binary-encounter-Bethe (BEB) model of Kim and Rudd (Phys. Rev. A 50, 3954), a formula with no fitted constant, on the binding and kinetic energies of Hartree–Fock orbitals from PySCF 2.15.1. Those are in def2-TZVP. The level with the largest share (98%) of the orbital that ωB97X-D3(BJ)'s ion lacks is moved to ωB97M-V's vertical ionisation energy, as is any that lies above that, and the others keep Hartree–Fock's energies, which are often too deep. The rates depend strongly on those levels, so they're rougher than the peak. It's the total over all the ions that a collision gives, but leaves out excitation followed by autoionisation. Orbitals of like energies are listed together. Atoms beyond Ne have that basis uncontracted, and SBKJC core potentials, after Huo and Kim (Chem. Phys. Lett. 319, 576). Ionisation from those cores is left out.", "on_G₀W₀'s_levels": "The same sum, on ωB97X-D3(BJ)'s orbitals in that basis, with their binding energies from PySCF's G₀W₀ (density-fitted, by analytic continuation), and with no level moved. Each estimates a band of the photoelectron spectrum, without spin–orbit coupling, though beyond about 20 eV a real band often breaks up into satellites. Levels that DFT puts deeper than 40 eV only keep DFT's energies, and are marked so. A level's make-up is Löwdin's, in the free atoms' orbitals. Each spin has levels of its own, which only roughly stand for the ion's multiplets.", "dipole_and_polarisability": "ωB97M-V without its VV10 term, in PySCF, with all electrons in x2c-TZVPPall and diffuse functions. The polarisability is the electronic part alone, from the dipole in small static fields."}, "checks_against_measurements": ["On 1 measured peak cross section of a transition metal's compound, BEB on Hartree–Fock's levels is off by 0.30 Å² (2.0%), but that is too few to judge. BEB on G₀W₀'s levels is off by 9.7%.", "The rates, and the cross sections away from the peak, aren't checked.", "On 23 measured first photoelectron bands of transition metals' compounds (mostly closed shells), G₀W₀ is off by a mean of 0.25 eV (2.6%) and at most 0.7 eV, which passes the limit of 5% that was set beforehand. Their deeper levels aren't checked.", "On 16 measured polarisabilities (of hydrides, halides, three metallocenes and OsO4), ωB97M-V is off by a mean of 0.31 Å³ (3.6%), which passes the limit of 6% that was set beforehand, as do its trends. It had no case like this one, so this counts as unchecked."], "vertical_ionisation_energy_eV": {"ωB97M-V": 4.88, "PBE0-D3(BJ)": 5.0, "r²SCAN-D4": 4.95, "B2GP-PLYP-D3(BJ)": 4.95, "CCSD(T)": 4.96}, "Hartree–Fock_orbitals_[binding_eV,kinetic_eV,electrons]": [[5.0, 6.8, 1, "moved to the ionisation energy"], [11.3, 51.1, 6], [11.5, 49.1, 2], [15.2, 52.6, 2], [15.6, 50.9, 2], [16.2, 33.4, 8], [23.6, 42.2, 4], [28.0, 24.4, 2], [28.1, 28.8, 4], [35.3, 66.7, 4], [48.9, 17.3, 2], [306.3, 436.0, 4], [558.1, 794.4, 4]], "BEB_cross_section_Å²": {"8 eV": 2.42, "10 eV": 3.38, "12 eV": 4.17, "15 eV": 5.58, "20 eV": 8.07, "30 eV": 11.5, "50 eV": 14.4, "70 eV": 15.0, "100 eV": 14.5, "200 eV": 11.5, "500 eV": 6.76, "1000 eV": 4.11}, "its_peak": {"eV": 70, "Å²": 15.0}, "BEB_rate_coefficient_for_Maxwellian_electrons_m³_per_s": {"kT = 2 eV": {"value": 5.2e-15, "with_the_methods'_highest_and_lowest_ionisation_energies": [4.7e-15, 5.2e-15]}, "kT = 3 eV": {"value": 1.6e-14, "with_the_methods'_highest_and_lowest_ionisation_energies": [1.5e-14, 1.6e-14]}, "kT = 5 eV": {"value": 4.7e-14, "with_the_methods'_highest_and_lowest_ionisation_energies": [4.5e-14, 4.7e-14]}, "kT = 10 eV": {"value": 1.4e-13, "with_the_methods'_highest_and_lowest_ionisation_energies": [1.4e-13, 1.4e-13]}}, "on_G₀W₀'s_levels": {"G₀W₀_levels_[binding_eV,kinetic_eV,electrons,make-up]": [[5.1, 8.5, 1, "71% La 6s, 20% La 5d"], [9.9, 53.3, 6, "71% O 2p"], [10.1, 51.1, 2, "66% O 2p"], [13.8, 54.6, 2, "52% O 2p, 21% C 2p"], [14.2, 52.7, 2, "52% O 2p, 23% C 2p"], [14.9, 32.2, 8, "49% C 2p, 25% H 1s"], [20.9, 44.4, 2, "32% H 1s, 31% C 2s"], [21.2, 44.8, 2, "33% C 2s, 32% H 1s"], [25.2, 32.6, 2, "68% La 5p"], [25.4, 24.3, 2, "99% La 5p"], [25.4, 29.1, 2, "83% La 5p"], [29.7, 64.1, 4, "60% O 2s"], [43.8, 17.4, 2, "97% La 5s", "DFT's"], [280.2, 435.6, 4, "99% C 1s", "DFT's"], [521.8, 793.8, 4, "100% O 1s", "DFT's"]], "BEB_cross_section_Å²": {"8 eV": 1.84, "10 eV": 2.73, "12 eV": 4.07, "15 eV": 5.82, "20 eV": 9.04, "30 eV": 13.2, "50 eV": 16.6, "70 eV": 17.1, "100 eV": 16.5, "200 eV": 13.0, "500 eV": 7.6, "1000 eV": 4.61}, "its_peak": {"eV": 69, "Å²": 17.1}, "BEB_rate_coefficient_for_Maxwellian_electrons_m³_per_s": {"kT = 2 eV": 4.1e-15, "kT = 3 eV": 1.4e-14, "kT = 5 eV": 4.7e-14, "kT = 10 eV": 1.6e-13}, "agreement": "Its first level, at 5.14 eV, is 5% above ωB97M-V's vertical ionisation energy. Its peak is 14% above that on Hartree–Fock's levels, and its rate at kT = 3 eV is 11% below theirs."}, "in_ωB97M-V": {"dipole_moment_D": 0.64, "mean_polarisability_Å³": 30.7}, "atoms_in_ωB97X-D3(BJ)_Å": "La 0.000 0.000 0.000; C 1.840 2.708 -1.320; O 1.018 1.644 -0.933; H 2.277 2.522 -2.309; H 2.662 2.854 -0.608; H 1.267 3.642 -1.374; C 1.611 -0.742 3.055; O 0.874 -0.563 1.878; H 2.206 -1.662 3.005; H 2.296 0.098 3.225; H 0.944 -0.818 3.923", "run_times": ["ωB97X-D3(BJ) relaxations of a neutral species, with its vibrations, and its single points in four functionals and with spin–orbit coupling, and its ions at that structure, its Hartree–Fock orbitals and its dipole in small fields, in PySCF (11 atoms): 1,133 s on 8 vCPUs (AMD EPYC).", "ωB97X-D3(BJ) single points of a neutral and its cation, with the neutral's Hartree–Fock orbitals and G0W0 levels, in PySCF (11 atoms): 86 s on 4 vCPUs (AMD EPYC)."]}